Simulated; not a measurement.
{"formula": "La2YRh4Ge3", "space_group": "P-4m2", "property": "orbital make-up of the electronic states", "method": {"name": "r²SCAN, with Löwdin's projections of the states", "program": "our DFT code", "known_error": "In our tests on 61 crystals, our DFT code and VASP agreed within 0.05 eV on a centre and 1 point on a share nine times in ten, but another choice of orbitals often changes a share by 10 to 60% of itself, and typically moves a centre by 0.1 eV, or by 0.3 for an early metal's d and 0.7 for a metal's p."}, "notes": ["Our DFT code projects the states on free atoms' orbitals, made orthogonal by Löwdin's method, and our own script averages over energy, so counts and shares are approximate.", "A shell's centre is the mean energy of the middle 80% of its filled states, over all its element's atoms, and its marks are the means around their 10% and 90% points. Its count includes its share of the bonds, so a formally empty shell has one too.", "Energies are from the Fermi level, and states are counted down to −12 eV, or −17 for La 5d, Y 4d, Ge 4s and Ge 4p. A shell may have gaps between its marks, so its centre is a mean and needn't be a level. Weight in a distant band can pull a mark far out, and the centre too.", "Densities of states are of both spins, and are converged to about 5%, except beside narrow peaks and in dips. Those at the Fermi level are averaged over about 0.1 eV, so beside a steep edge they take in its tail.", "The rest of the states lies in shells that aren't named, such as most elements' outer s, or in no orbital, as between the atoms. Most metals' empty p shells aren't projected on, so their neighbours' counts and shares take in part of that weight.", "The d shells of La and Y are wide enough to take in part of the neighbours' states, so their weight in the filled states and at the Fermi level can be too high.", "The f shell of La is empty in the free atom, so its count is mixed in from other states, and its weight in the filled states and at the Fermi level depends much on the projection."], "values": {"filled_shells": {"La 5d": {"electrons_per_atom": 2.0, "centre_eV": -2.49, "lower_mark_eV": -6.7, "upper_mark_eV": -0.3}, "La 4f": {"electrons_per_atom": 0.2, "centre_eV": -1.89, "lower_mark_eV": -4.2, "upper_mark_eV": -0.3}, "Y 4d": {"electrons_per_atom": 2.1, "centre_eV": -2.51, "lower_mark_eV": -6.2, "upper_mark_eV": -0.4}, "Rh 4d": {"electrons_per_atom": 8.4, "centre_eV": -2.62, "lower_mark_eV": -4.3, "upper_mark_eV": -1.3}, "Ge 4s": {"electrons_per_atom": 1.3, "centre_eV": -9.11, "lower_mark_eV": -9.8, "upper_mark_eV": -5.3}, "Ge 4p": {"electrons_per_atom": 2.8, "centre_eV": -3.17, "lower_mark_eV": -4.9, "upper_mark_eV": -0.6}}, "states_at_the_fermi_level_per_eV_per_atom": 0.49, "mean_states_per_eV_per_atom_in_ranges_from_the_fermi_level": {"−1.5 to 0 eV": 0.56, "−0.3 to 0 eV": 0.62, "0 to 0.3 eV": 0.47, "0 to 1.5 eV": 0.61}, "shares_at_the_fermi_level_percent": {"Rh 4d": 29, "La 5d": 23, "Ge 4p": 22, "Y 4d": 11, "La 4f": 3, "Ge 4s": 2, "the rest": 9}, "states_at_the_fermi_level_per_eV_per_atom_of_its_element": {"La 5d": 0.58, "La 4f": 0.074, "Y 4d": 0.56, "Rh 4d": 0.36, "Ge 4s": 0.032, "Ge 4p": 0.36}}, "structure": {"cell": {"a": 4.217, "c": 11.143}, "sites": [["La", "2g", 0, 0.5, 0.2671], ["Y", "1a", 0, 0, 0], ["Rh", "1c", 0.5, 0.5, 0.5], ["Rh", "1d", 0, 0, 0.5], ["Rh", "2g", 0, 0.5, 0.8413], ["Ge", "1b", 0.5, 0.5, 0], ["Ge", "2g", 0, 0.5, 0.6184]], "relaxed_in": "r²SCAN", "starting_structure": "a calculated one from the Alexandria database"}, "ground_state": {"method": "r²SCAN", "program": "our DFT code", "energy_above_hull_meV_per_atom": 35, "magnetic_order": "none"}, "notes_on_the_results": {"notes": ["Within 1.5 eV of the Fermi level the density of states, per eV and atom and averaged over about 0.1 eV, is highest (0.91) at +0.75 eV. Within 1.5 eV of the Fermi level it is lowest (0.38) at −1.00 eV."]}, "run_times": {"this_property": ["Our DFT code, r²SCAN single point with density of states (10 atoms, 324 k-points, 1,536-point k-mesh for the density of states): 22 s on 16 vCPUs (AMD EPYC)."]}}